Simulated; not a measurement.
{"formula": "Mo2Te3S", "space_group": "P3m1", "property": "orbital make-up of the electronic states", "method": {"name": "r²SCAN+rVV10, with Löwdin's projections of the states", "program": "our DFT code", "known_error": "In our tests on 61 crystals, our DFT code and VASP agreed within 0.05 eV on a centre and 1 point on a share nine times in ten, but another choice of orbitals often changes a share by 10 to 60% of itself, and typically moves a centre by 0.1 eV, or by 0.3 for an early metal's d and 0.7 for a metal's p."}, "notes": ["Our DFT code projects the states on free atoms' orbitals, made orthogonal by Löwdin's method, and our own script averages over energy, so counts and shares are approximate.", "A shell's centre is the mean energy of the middle 80% of its filled states, over all its element's atoms, and its marks are the means around their 10% and 90% points. Its count includes its share of the bonds, so a formally empty shell has one too.", "Energies are from the valence-band top, and states are counted down to −17 eV. A shell may have gaps between its marks, so its centre is a mean and needn't be a level. Weight in a distant band can pull a mark far out, and the centre too.", "The shares of the highest filled and the lowest empty state are means over any states that are degenerate with them. Those within 0.3 eV can differ, since a flatter band nearby can outweigh that state.", "The rest of the states lies in shells that aren't named, such as most elements' outer s, or in no orbital, as between the atoms. Most metals' empty p shells aren't projected on, so their neighbours' counts and shares take in part of that weight.", "These states are calculated without spin–orbit coupling, which would split Te 5p."], "caution": "The crystal's structure or ground state is in some doubt; see the notes after the results.", "values": {"filled_shells": {"Mo 4d": {"electrons_per_atom": 5.4, "centre_eV": -2.86, "lower_mark_eV": -6.9, "upper_mark_eV": -0.9}, "Te 5s": {"electrons_per_atom": 1.8, "centre_eV": -11.67, "lower_mark_eV": -13.0, "upper_mark_eV": -6.8}, "Te 5p": {"electrons_per_atom": 4.0, "centre_eV": -3.5, "lower_mark_eV": -5.9, "upper_mark_eV": -1.3}, "S 3p": {"electrons_per_atom": 4.4, "centre_eV": -4.02, "lower_mark_eV": -5.8, "upper_mark_eV": -1.7}}, "shares_within_0.3_eV_of_the_valence_band_top_percent": {"Mo 4d": 51, "S 3p": 31, "Te 5p": 12, "Te 5s": 2, "the rest": 3}, "shares_within_0.3_eV_of_the_conduction_band_bottom_percent": {"Mo 4d": 82, "Te 5p": 9, "S 3p": 4, "the rest": 5}, "shares_of_the_highest_filled_state_percent": {"Mo 4d": 51, "S 3p": 34, "Te 5p": 9, "Te 5s": 3, "the rest": 3}, "shares_of_the_lowest_empty_state_percent": {"Mo 4d": 84, "Te 5p": 8, "S 3p": 2, "the rest": 6}}, "structure": {"cell": {"a": 3.444, "c": 13.727}, "sites": [["Mo", "1a", 0, 0, 0], ["Mo", "1b", "1/3", "2/3", 0.4751], ["Te", "1a", 0, 0, 0.3413], ["Te", "1a", 0, 0, 0.6083], ["Te", "1b", "1/3", "2/3", 0.8647], ["S", "1b", "1/3", "2/3", 0.1049]], "relaxed_in": "r²SCAN+rVV10", "starting_structure": "a calculated one from the Open Quantum Materials Database"}, "ground_state": {"method": "r²SCAN+rVV10", "program": "our DFT code", "energy_above_hull_meV_per_atom": 52, "magnetic_order": "none"}, "notes_on_the_results": {"notes": ["The remaining notes are on the crystal's structure and ground state.", "In r²SCAN+rVV10, a gap as narrow as this crystal's is often half the real one, or less."]}, "run_times": {"this_property": ["Our DFT code, r²SCAN+rVV10 single point with density of states (6 atoms, 300 k-points, 1,444-point k-mesh for the density of states): 16 s on 16 vCPUs (AMD EPYC)."]}}